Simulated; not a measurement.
{"series": "the step X–H → H in one of that atom's back bonds (X is the site's own atom), at the dangling bonds in a stack of SiO₂ on Si(001) (model 2)", "what_changes": "the site", "about": "These values are gathered from the members' own records, and the series may have further members that aren't given here. A pair of members is compared in the methods that have both. The methods disagree on it if two put it in opposite orders, each by more than any stated margin, and it's otherwise too close to tell if one is within that margin. Signs are counted likewise. A percentage is null where the mean size is within the margin. Agreement between methods doesn't show that they're right.", "quantities": [{"quantity": "the barrier from the start, in eV", "methods_and_checks": ["Plane-wave PAW DFT, with waves that fade out about a cutoff of 510 eV and end at 561, the one k-point (¼, ¼, ¼) and 0.01 eV of Gaussian smearing. A learned potential proposed each route, and r²SCAN and HSE06 each relaxed its ends and its elastic band, unless a member's note says otherwise. The other hybrids are single points on HSE06's path, and the other functionals on r²SCAN's. Each member has its own lowest route, so the partner atoms can differ, as well as what the series changes. A route has a start and an end. Each is this route's own local minimum, with the reactants or the products side by side, and their lowest form can lie well under it. Against 10 measured activation energies of H₂'s reaction with dangling bonds and of the H's loss, with zero-point terms, HSE06 was 0.35 eV off on average (16% of their size). That missed our marks, but beat predicting no change between like cases. The others' mean misses were: HISS 0.36 eV (17%), r²SCAN 0.39 eV (18%). At the Si and Ge of a channel, its barriers counted from H₂ in the gas were on average 0.33 eV too low (21%), and its energies to free an H atom 0.48 eV too high (18%). Some of the measured barriers count from H₂ dissolved in the oxide, which could move that first error by 0.1 eV (6%) either way. Those are all in Si, SiGe, SiC or SiO₂, and no other material's, passivant's or step's energy was checked."], "members": [{"member": "a dangling bond on Si, backed by three Si (a centre of the Pb family), at H132, 1.1 Å into the Si from interface 1, Si(001) under SiO₂", "HSE06": 1.69, "HISS": 1.84, "r²SCAN": 1.61, "RPBE": 1.56}, {"member": "a dangling bond on Si, backed by three Si (a model of the Pb1 centre), at H139, 1.1 Å into the Si from interface 2, Si(001) under SiO₂", "note": "In HSE06 and r²SCAN H258 ends on Si6 alone, and not midway in a bond. In HSE06 and r²SCAN the program warned that an end may lie above its minimum, which would make the barrier from it too low. In HSE06 the path passes a well of at least 0.31 eV, so it is more than one step, and only one of its tops was climbed. In r²SCAN the path passes a well of at least 0.36 eV, so it is more than one step, and only one of its tops was climbed. In r²SCAN the path dips at least 0.08 eV under its end on that side of the top, so the barrier from that dip is higher.", "HSE06": 1.92, "HISS": 2.08, "r²SCAN": 1.85, "RPBE": 1.8}, {"member": "a dangling bond on Si, backed by two O and one Si, at H134, 0.9 Å into the amorphous SiO₂ from interface 1, Si(001) under SiO₂", "note": "In HSE06 and r²SCAN H258 ends on Si126 alone, and not midway in a bond.", "HSE06": 2.52, "HISS": 2.69, "r²SCAN": 2.43, "RPBE": 2.38}], "agreement": {"margin": 0.05, "all methods": {"on_each_member's_sign": {"agree": 3, "disagree": 0}, "on_each_pair's_order": {"agree": 3, "disagree": 0}}, "HISS against HSE06": {"on_each_member's_sign": {"agree": 3, "disagree": 0}, "on_each_pair's_order": {"agree": 3, "disagree": 0}, "mean_difference": 0.16, "mean_absolute_difference_as_percent_of_the_mean_size": 7.8, "mean_absolute_difference_in_changes_between_members_as_percent_of_their_mean_size": 2.4}, "r²SCAN against HSE06": {"on_each_member's_sign": {"agree": 3, "disagree": 0}, "on_each_pair's_order": {"agree": 3, "disagree": 0}, "mean_difference": -0.08, "mean_absolute_difference_as_percent_of_the_mean_size": 3.9, "mean_absolute_difference_in_changes_between_members_as_percent_of_their_mean_size": 2.4}, "RPBE against HSE06": {"on_each_member's_sign": {"agree": 3, "disagree": 0}, "on_each_pair's_order": {"agree": 3, "disagree": 0}, "mean_difference": -0.13, "mean_absolute_difference_as_percent_of_the_mean_size": 6.4, "mean_absolute_difference_in_changes_between_members_as_percent_of_their_mean_size": 2.4}}}, {"quantity": "the reverse barrier, in eV", "methods_and_checks": ["Plane-wave PAW DFT, with waves that fade out about a cutoff of 510 eV and end at 561, the one k-point (¼, ¼, ¼) and 0.01 eV of Gaussian smearing. A learned potential proposed each route, and r²SCAN and HSE06 each relaxed its ends and its elastic band, unless a member's note says otherwise. The other hybrids are single points on HSE06's path, and the other functionals on r²SCAN's. Each member has its own lowest route, so the partner atoms can differ, as well as what the series changes. A route has a start and an end. Each is this route's own local minimum, with the reactants or the products side by side, and their lowest form can lie well under it. Against 10 measured activation energies of H₂'s reaction with dangling bonds and of the H's loss, with zero-point terms, HSE06 was 0.35 eV off on average (16% of their size). That missed our marks, but beat predicting no change between like cases. The others' mean misses were: HISS 0.36 eV (17%), r²SCAN 0.39 eV (18%). At the Si and Ge of a channel, its barriers counted from H₂ in the gas were on average 0.33 eV too low (21%), and its energies to free an H atom 0.48 eV too high (18%). Some of the measured barriers count from H₂ dissolved in the oxide, which could move that first error by 0.1 eV (6%) either way. Those are all in Si, SiGe, SiC or SiO₂, and no other material's, passivant's or step's energy was checked."], "members": [{"member": "a dangling bond on Si, backed by three Si (a centre of the Pb family), at H132, 1.1 Å into the Si from interface 1, Si(001) under SiO₂", "HSE06": 0.22, "HISS": 0.27, "r²SCAN": 0.18, "RPBE": 0.15}, {"member": "a dangling bond on Si, backed by three Si (a model of the Pb1 centre), at H139, 1.1 Å into the Si from interface 2, Si(001) under SiO₂", "note": "In HSE06 and r²SCAN H258 ends on Si6 alone, and not midway in a bond. In HSE06 and r²SCAN the program warned that an end may lie above its minimum, which would make the barrier from it too low. In HSE06 the path passes a well of at least 0.31 eV, so it is more than one step, and only one of its tops was climbed. In r²SCAN the path passes a well of at least 0.36 eV, so it is more than one step, and only one of its tops was climbed. In r²SCAN the path dips at least 0.08 eV under its end on that side of the top, so the barrier from that dip is higher.", "HSE06": 0.46, "HISS": 0.55, "r²SCAN": 0.41, "RPBE": 0.39}, {"member": "a dangling bond on Si, backed by two O and one Si, at H134, 0.9 Å into the amorphous SiO₂ from interface 1, Si(001) under SiO₂", "note": "In HSE06 and r²SCAN H258 ends on Si126 alone, and not midway in a bond.", "HSE06": 1.29, "HISS": 1.41, "r²SCAN": 1.14, "RPBE": 1.12}], "agreement": {"margin": 0.05, "all methods": {"on_each_member's_sign": {"agree": 3, "disagree": 0}, "on_each_pair's_order": {"agree": 3, "disagree": 0}}, "HISS against HSE06": {"on_each_member's_sign": {"agree": 3, "disagree": 0}, "on_each_pair's_order": {"agree": 3, "disagree": 0}, "mean_difference": 0.0867, "mean_absolute_difference_as_percent_of_the_mean_size": 13.2, "mean_absolute_difference_in_changes_between_members_as_percent_of_their_mean_size": 6.5}, "r²SCAN against HSE06": {"on_each_member's_sign": {"agree": 3, "disagree": 0}, "on_each_pair's_order": {"agree": 3, "disagree": 0}, "mean_difference": -0.08, "mean_absolute_difference_as_percent_of_the_mean_size": 12.2, "mean_absolute_difference_in_changes_between_members_as_percent_of_their_mean_size": 10.3}, "RPBE against HSE06": {"on_each_member's_sign": {"agree": 3, "disagree": 0}, "on_each_pair's_order": {"agree": 3, "disagree": 0}, "mean_difference": -0.103, "mean_absolute_difference_as_percent_of_the_mean_size": 15.7, "mean_absolute_difference_in_changes_between_members_as_percent_of_their_mean_size": 9.3}}}, {"quantity": "the reaction energy, in eV", "methods_and_checks": ["Plane-wave PAW DFT, with waves that fade out about a cutoff of 510 eV and end at 561, the one k-point (¼, ¼, ¼) and 0.01 eV of Gaussian smearing. A learned potential proposed each route, and r²SCAN and HSE06 each relaxed its ends and its elastic band, unless a member's note says otherwise. The other hybrids are single points on HSE06's path, and the other functionals on r²SCAN's. Each member has its own lowest route, so the partner atoms can differ, as well as what the series changes. A route has a start and an end. Each is this route's own local minimum, with the reactants or the products side by side, and their lowest form can lie well under it. Against 10 measured activation energies of H₂'s reaction with dangling bonds and of the H's loss, with zero-point terms, HSE06 was 0.35 eV off on average (16% of their size). That missed our marks, but beat predicting no change between like cases. The others' mean misses were: HISS 0.36 eV (17%), r²SCAN 0.39 eV (18%). At the Si and Ge of a channel, its barriers counted from H₂ in the gas were on average 0.33 eV too low (21%), and its energies to free an H atom 0.48 eV too high (18%). Some of the measured barriers count from H₂ dissolved in the oxide, which could move that first error by 0.1 eV (6%) either way. Those are all in Si, SiGe, SiC or SiO₂, and no other material's, passivant's or step's energy was checked."], "members": [{"member": "a dangling bond on Si, backed by three Si (a centre of the Pb family), at H132, 1.1 Å into the Si from interface 1, Si(001) under SiO₂", "HSE06": 1.47, "HISS": 1.57, "r²SCAN": 1.43, "RPBE": 1.41}, {"member": "a dangling bond on Si, backed by three Si (a model of the Pb1 centre), at H139, 1.1 Å into the Si from interface 2, Si(001) under SiO₂", "note": "In HSE06 and r²SCAN H258 ends on Si6 alone, and not midway in a bond. In HSE06 and r²SCAN the program warned that an end may lie above its minimum, which would make the barrier from it too low. In HSE06 the path passes a well of at least 0.31 eV, so it is more than one step, and only one of its tops was climbed. In r²SCAN the path passes a well of at least 0.36 eV, so it is more than one step, and only one of its tops was climbed. In r²SCAN the path dips at least 0.08 eV under its end on that side of the top, so the barrier from that dip is higher.", "HSE06": 1.46, "HISS": 1.54, "r²SCAN": 1.44, "RPBE": 1.41}, {"member": "a dangling bond on Si, backed by two O and one Si, at H134, 0.9 Å into the amorphous SiO₂ from interface 1, Si(001) under SiO₂", "note": "In HSE06 and r²SCAN H258 ends on Si126 alone, and not midway in a bond.", "HSE06": 1.23, "HISS": 1.29, "r²SCAN": 1.29, "RPBE": 1.25}], "agreement": {"margin": 0.05, "all methods": {"on_each_member's_sign": {"agree": 3, "disagree": 0}, "on_each_pair's_order": {"agree": 2, "disagree": 0, "too_close_to_tell": 1}}, "HISS against HSE06": {"on_each_member's_sign": {"agree": 3, "disagree": 0}, "on_each_pair's_order": {"agree": 2, "disagree": 0, "too_close_to_tell": 1}, "mean_difference": 0.08, "mean_absolute_difference_as_percent_of_the_mean_size": 5.8, "mean_absolute_difference_in_changes_between_members_as_percent_of_their_mean_size": 16.7}, "r²SCAN against HSE06": {"on_each_member's_sign": {"agree": 3, "disagree": 0}, "on_each_pair's_order": {"agree": 2, "disagree": 0, "too_close_to_tell": 1}, "mean_difference": 0.0, "mean_absolute_difference_as_percent_of_the_mean_size": 2.9, "mean_absolute_difference_in_changes_between_members_as_percent_of_their_mean_size": 41.7}, "RPBE against HSE06": {"on_each_member's_sign": {"agree": 3, "disagree": 0}, "on_each_pair's_order": {"agree": 2, "disagree": 0, "too_close_to_tell": 1}, "mean_difference": -0.03, "mean_absolute_difference_as_percent_of_the_mean_size": 3.1, "mean_absolute_difference_in_changes_between_members_as_percent_of_their_mean_size": 33.3}}}, {"quantity": "the top's height over the separated reactants, with the site neutral, any molecule in the gas and any carrier at the band edge of Si, in eV", "methods_and_checks": ["Plane-wave PAW DFT, with waves that fade out about a cutoff of 510 eV and end at 561, the one k-point (¼, ¼, ¼) and 0.01 eV of Gaussian smearing. A learned potential proposed each route, and r²SCAN and HSE06 each relaxed its ends and its elastic band, unless a member's note says otherwise. The other hybrids are single points on HSE06's path, and the other functionals on r²SCAN's. Each member has its own lowest route, so the partner atoms can differ, as well as what the series changes. A route has a start and an end. Each is this route's own local minimum, with the reactants or the products side by side, and their lowest form can lie well under it. Against 10 measured activation energies of H₂'s reaction with dangling bonds and of the H's loss, with zero-point terms, HSE06 was 0.35 eV off on average (16% of their size). That missed our marks, but beat predicting no change between like cases. The others' mean misses were: HISS 0.36 eV (17%), r²SCAN 0.39 eV (18%). At the Si and Ge of a channel, its barriers counted from H₂ in the gas were on average 0.33 eV too low (21%), and its energies to free an H atom 0.48 eV too high (18%). Some of the measured barriers count from H₂ dissolved in the oxide, which could move that first error by 0.1 eV (6%) either way. Those are all in Si, SiGe, SiC or SiO₂, and no other material's, passivant's or step's energy was checked."], "members": [{"member": "a dangling bond on Si, backed by three Si (a centre of the Pb family), at H132, 1.1 Å into the Si from interface 1, Si(001) under SiO₂", "HSE06": 1.69, "HISS": 1.84, "r²SCAN": 1.61, "RPBE": 1.56}, {"member": "a dangling bond on Si, backed by three Si (a model of the Pb1 centre), at H139, 1.1 Å into the Si from interface 2, Si(001) under SiO₂", "note": "In HSE06 and r²SCAN H258 ends on Si6 alone, and not midway in a bond. In HSE06 and r²SCAN the program warned that an end may lie above its minimum, which would make the barrier from it too low. In HSE06 the path passes a well of at least 0.31 eV, so it is more than one step, and only one of its tops was climbed. In r²SCAN the path passes a well of at least 0.36 eV, so it is more than one step, and only one of its tops was climbed. In r²SCAN the path dips at least 0.08 eV under its end on that side of the top, so the barrier from that dip is higher.", "HSE06": 1.92, "HISS": 2.08, "r²SCAN": 1.85, "RPBE": 1.8}, {"member": "a dangling bond on Si, backed by two O and one Si, at H134, 0.9 Å into the amorphous SiO₂ from interface 1, Si(001) under SiO₂", "note": "In HSE06 and r²SCAN H258 ends on Si126 alone, and not midway in a bond.", "HSE06": 2.52, "HISS": 2.69, "r²SCAN": 2.43, "RPBE": 2.38}], "agreement": {"margin": 0.05, "all methods": {"on_each_member's_sign": {"agree": 3, "disagree": 0}, "on_each_pair's_order": {"agree": 3, "disagree": 0}}, "HISS against HSE06": {"on_each_member's_sign": {"agree": 3, "disagree": 0}, "on_each_pair's_order": {"agree": 3, "disagree": 0}, "mean_difference": 0.16, "mean_absolute_difference_as_percent_of_the_mean_size": 7.8, "mean_absolute_difference_in_changes_between_members_as_percent_of_their_mean_size": 2.4}, "r²SCAN against HSE06": {"on_each_member's_sign": {"agree": 3, "disagree": 0}, "on_each_pair's_order": {"agree": 3, "disagree": 0}, "mean_difference": -0.08, "mean_absolute_difference_as_percent_of_the_mean_size": 3.9, "mean_absolute_difference_in_changes_between_members_as_percent_of_their_mean_size": 2.4}, "RPBE against HSE06": {"on_each_member's_sign": {"agree": 3, "disagree": 0}, "on_each_pair's_order": {"agree": 3, "disagree": 0}, "mean_difference": -0.13, "mean_absolute_difference_as_percent_of_the_mean_size": 6.4, "mean_absolute_difference_in_changes_between_members_as_percent_of_their_mean_size": 2.4}}}]}